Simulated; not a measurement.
{"title": "GeHF leaving (*Ge)GeHF₂, on Ge(111), with one H on each top Ge atom", "sort": "elimination of a divalent product", "process": "chemical etching, by neutral molecules or atoms in a vacuum, with no ions, light or solvent", "equation": "(*Ge)GeHF₂ → *GeF + GeHF(g)", "notation": "A star marks an atom that is bound to the rest of the solid, a dot a dangling bond, and (g) one molecule or atom in the gas.", "surface": "Ge(111), with one H on each top Ge atom. In place of one H, a further Ge atom with H, F and F was bound to the surface.", "series": [{"series": "A surface atom hands back one end group and leaves with two (the surface: Ge(111), with one H on each top Ge atom; the site: 1; the atom's end groups: HF₂; the atom's bonds to the solid: 1; the added atom: Ge)", "what_changes": "the group that moves", "here": "F"}, {"series": "A surface atom hands back one end group and leaves with two (the surface: Ge(111), with one H on each top Ge atom; the site: 1; the atom's bonds to the solid: 1; the added atom: Ge; the group that moves: F)", "what_changes": "the atom's end groups", "here": "HF₂"}, {"series": "A surface atom hands back one end group and leaves with two (the surface: Ge(111), with one H on each top Ge atom; the site: 1; the atom's end groups: HX₂; the atom's bonds to the solid: 1; the added atom: Ge; the group that moves: X)", "what_changes": "the halogen X", "here": "F"}], "method": {"slab": "The slab was cut from the bulk crystal, with 3 bilayers and an H-capped back. The lowest bilayer and its H are held. For this record DFT relaxed all but the 27 held atoms of the slab's 75 (Ge₅₅H₁₈F₂), in a periodic cell of 12.00 by 12.00 Å at 120° (1.25 nm²) that is 25 Å high. The cell's sides and the held atoms' places were set beforehand, with our DFT code, another plane-wave PAW code.", "dft": "Plane-wave PAW DFT in VASP 6.6.1, with a cutoff of 500 eV, a 2×2 mesh of k-points shifted from Γ by 0.5 and 0.5 of a step, Gaussian smearing of 0.01 eV and a dipole correction. Each gas is one molecule in a box, at the same cutoff. The PAW datasets are VASP's F_GW_new, Ge_GW, Ge_d and H_GW, whose projectors are applied in real space on slabs. Of an element's two, the one with the d shell as valence is for its atoms in the bonds that the search named, those that leave, those bound to N, O or F before the step, and a gas's. Structures were converged on r²SCAN+rVV10's own forces, to 0.045 eV/Å unless a doubt says otherwise, by our optimiser, in which a learned potential only chooses the next point. Each energy is then a single point from a fresh start, with its total moment held at a whole number. Where a closed shell on a slab had orbitals that polarise easily, or a narrow gap, a start with opposed moments was tried too, and a triplet if that won, if the gap was narrow or, in r²SCAN+rVV10, if one atom had filled and empty levels close together. A molecule with a small gap was tried at other total moments. Other methods began from r²SCAN+rVV10's moments, and on a slab kept an open shell's total. The lowest state is given, and that search can miss a lower one. The values in HSE06-D3(BJ), rev-vdW-DF2 and RPBE are such single points on r²SCAN+rVV10's structures, and not those methods' own minima or saddles. RPBE has no dispersion term, so can put a state that dispersion binds, as it does a large adsorbed molecule, far too high. Short launches in RPBE start each run, seed its spins, and print the charges of r²SCAN+rVV10's orbitals, which they then hold still. Their energies and forces, of which VASP can warn, aren't used. HSE06's exact exchange is on VASP's coarser grid (PRECFOCK = Fast), which by an estimate puts about 1% of such cases off by 0.02 to 0.05 eV, or over 10% of a small value.", "search": "Paths were searched with the potential PET-MAD (PET-MAD-S 1.6, learned from r²SCAN without spin), with D3(BJ) added. From 2 choices of reacting atoms it relaxed 125 poses with the bonds half made, tried to climb from 22 of them to saddles, and drove the bonds from 10 other starts, and found 31 paths, repeats included. 3 of the lowest paths were then tried in DFT. The record gives the lowest, preferring those without side reactions. Each saddle has a negative curvature in DFT, and was followed down on both sides. A lower path, or another reaction altogether, may exist. Beside those counts, a second search from 36 new starts, with another learned potential, offered DFT two further paths. The lowest product was also sought by a second search, from new starts.", "clusters": "A value “on a cluster” is the slab's in HSE06-D3(BJ), plus the named method's less HSE06-D3(BJ)'s on H10F2Ge5, which is cut from each structure around the reacting atoms, with H on its 9 cut bonds. A gas is its own cluster. Those runs are PySCF's, all-electron and scalar-relativistic (X2C), with density fitting and no counterpoise correction. The functionals are in x2c-TZVPPall with added diffuse functions, and the VV10 and rVV10 terms are evaluated on densities that were converged without them. CCSD(T) is on restricted Hartree–Fock orbitals in x2c-TZVPPall, with a frozen core, and without the empty natural orbitals that MP2 and HSE06 hardly fill. MP2 adds those orbitals and the step to x2c-QZVPPall with diffuse functions, without extrapolating. Whatever the cluster leaves out, such as most of a molecule's binding by dispersion, stays the hybrid's. As a test of the cut, the change from r²SCAN+rVV10 to HSE06-D3(BJ) in the reaction energy differs by 0.09 eV between cluster and slab, or 5% of that value. In six steps of deposition, ωB97M-V's values on a cluster lay a mean 0.07 eV (6%) from its values on the whole slab in our DFT code, mostly binding more, and 0.19 eV (25%) for one adsorption.", "zero_point_terms": "They are harmonic, from the vibrations of 8 atoms at and around the reacting bonds, with all the others held. DFT's are from central differences of 0.03 Å, which soften the turning of an X–H, so that a free H₂'s or HF's reads up to about 200i cm⁻¹. "}, "known_errors": ["Against seven measured activation energies of eliminations from silanes, halodisilanes and germanes in the gas, r²SCAN+rVV10 with zero-point terms was off by 0.18 eV on average (8%), and missed our mark on the changes between like reactions (0.28 eV off, or about 100% of their mean size). On those molecules ωB97M-V (7%) and CCSD(T) (5%) met our marks. Taking SiF₂, SiCl₂, GeCl₂ or GeBr₂ out of a whole dimer on a perfect (100) terrace needed about twice the energy that their measured desorption temperatures imply (2.1 eV or 93% more, for an assumed prefactor of 10¹⁴ per second), which missed our mark, so a real face probably loses them by another route. These checks, and any counts of repeated searches, are from calculations in our DFT code, another code. The quickest 26 of 28 steps that were searched afresh in both codes had the same sort of outcome, though in one a search found only a part of the path. Their r²SCAN+rVV10 barriers and other energies differed by a mean 0.018 eV (under 2%), and by at most 0.05 eV but for two reaction energies (0.13 and 0.28 eV), whose searches probably found different products. The other 2 weren't compared.", "In a random 44 steps with a whole barrier, a harder search from another seed moved that by a mean 0.04 eV (3%), and lowered no highest saddle by over 0.05 eV, but in two it found only a barrier 0.3 or 0.5 eV (5 or 48%) higher. Of eight with a partial or stray path, it lowered one by 1.05 eV (75% of those barriers' mean). Of 11 with no barrier, it gave a saddle in one. ", "Energies are electronic ones, extrapolated to no smearing, with no zero-point, thermal or entropy terms and no spin–orbit coupling. They hold for this slab and coverage, and the slab's size wasn't varied for this case."], "reacting_bonds": {"mechanism_searched": "The reacting Ge atom hands F to the Ge atom below it, and leaves.", "site_and_mechanism": "directly", "bonds_to_form": ["Ge46–F75"], "bonds_to_break": ["Ge72–F75", "Ge72–Ge46"]}, "outcome": "One saddle was found on the path. After that the new bonds are made, but what leaves had to be dragged off, and fell back when it was let go, so the path's end is no minimum. The path's end lies 0.39 eV above the saddle, so the whole step needs more than its barrier. The step's largest rise is from the surface before the step to the products apart.", "values": [{"quantity": "barrier, for a part of the step", "definition": "The energy of the saddle less that of the surface before the step.", "eV": {"r²SCAN+rVV10": 1.39, "CCSD(T) on a cluster": 1.63, "HSE06-D3(BJ)": 1.53, "rev-vdW-DF2": 1.19, "RPBE": 1.33, "ωB97M-V on a cluster": 1.44}, "agreement": "The slab's 3 methods with dispersion span 0.34 eV, or 24% of r²SCAN+rVV10's value.", "zero_point_term_to_add_eV": {"r²SCAN+rVV10": -0.05}}, {"quantity": "largest rise", "definition": "Each method's own largest rise from one state to a later one, between the reactants and the products, among the states that it calculated. In r²SCAN+rVV10 it's from the surface before the step to the products apart.", "eV": {"r²SCAN+rVV10": 2.01, "CCSD(T) on a cluster": 1.97, "HSE06-D3(BJ)": 2.06, "rev-vdW-DF2": 1.71, "RPBE": 1.33, "ωB97M-V on a cluster": 1.83}, "agreement": "The slab's 3 methods with dispersion span 0.35 eV, or 17% of r²SCAN+rVV10's value.", "zero_point_term_to_add_eV": {"r²SCAN+rVV10": -0.1}}, {"quantity": "reaction energy", "definition": "The energy of the products apart less that of the surface before the step. It's negative where the step releases energy. The surface after is the lowest of 2 relaxed forms.", "eV": {"r²SCAN+rVV10": 2.01, "CCSD(T) on a cluster": 1.97, "HSE06-D3(BJ)": 2.06, "rev-vdW-DF2": 1.71, "RPBE": 1.27, "ωB97M-V on a cluster": 1.83}, "agreement": "The slab's 3 methods with dispersion agree on the sign, and span 0.35 eV, or 17% of r²SCAN+rVV10's value. RPBE, without dispersion, has the same sign as r²SCAN+rVV10.", "zero_point_term_to_add_eV": {"r²SCAN+rVV10": -0.1}}], "notes": ["Where two minima follow each other on the path, the saddle between them wasn't located. They can differ in conformation or in bonding.", "A separate search over sites and conformers found no product of this equation alone that lies more than 0.05 eV below this path's.", "No rate is given, since the barrier or the vibrations that were calculated don't support one."], "states": {"about": "All of these are r²SCAN+rVV10's, unless a key names another method. An atom's number is its place in the cell, and a bonded neighbour is any atom within about 1.3 times the sum of the covalent radii, which at a saddle can be a mere contact. Energies count from the surface before the step, with any arriving gas far away. An imaginary wavenumber is from DFT's curvature along a direction that the optimiser's model gave, so its size is roughly a lower limit. Stiff vibrations are the harmonic ones above 1300 cm⁻¹, of the atoms around the reacting bonds alone. A slab's gap and edges are those of the whole thin slab at its k-points, surface states and underside included, so they aren't the material's own. Those points omit Γ, so they can overstate even the slab's gap, and serve only to compare states. Where a molecule has no bound empty level, its LUMO is a state of its box. The dipole is the whole cell's, and is positive where its positive end is on top. Bader's charges are left out where their basins were doubtful, and on a slab with covalent bonds between like atoms, where their signs can mislead. Hirshfeld's are on another scale, and are usually several times smaller. ", "in_order": [{"state": "the surface before the step", "is": "a minimum", "energy_eV": 0.0, "lengths_Å": {"Ge46–F75": 3.36, "Ge72–F75": 1.75, "Ge72–Ge46": 2.42}, "stiff_vibrations_per_cm": [2102], "bonded_neighbours_Å": {"Ge46": "Ge72 2.42, Ge40 2.44, Ge37 2.44, Ge39 2.44", "Ge72": "H73 1.53, F74 1.75, F75 1.75, Ge46 2.42", "F75": "Ge72 1.75"}, "hirshfeld_charges_e": {"Ge46": 0.0, "Ge72": 0.42, "F75": -0.24}, "gap_eV": {"r²SCAN+rVV10": 1.48, "HSE06-D3(BJ)": 1.82}, "band_edges_from_the_vacuum_eV": {"r²SCAN+rVV10": {"highest_filled": -5.08, "lowest_empty": -3.59}, "HSE06-D3(BJ)": {"highest_filled": -5.26, "lowest_empty": -3.44}}, "dipole_e_Å": -0.27}, {"state": "the path's start", "is": "a minimum", "energy_eV": 0.0, "lengths_Å": {"Ge46–F75": 3.39, "Ge72–F75": 1.75, "Ge72–Ge46": 2.42}}, {"state": "the saddle", "is": "a saddle", "energy_eV": 1.39, "lengths_Å": {"Ge46–F75": 2.08, "Ge72–F75": 1.96, "Ge72–Ge46": 2.72}, "angles_deg": {"Ge72–F75–Ge46": 85, "Ge72–Ge46–F75": 46}, "stiff_vibrations_per_cm": [1925], "bonded_neighbours_Å": {"Ge46": "F75 2.08, Ge37 2.44, Ge39 2.45, Ge40 2.45", "Ge72": "H73 1.57, F74 1.77, F75 1.96", "F75": "Ge72 1.96, Ge46 2.08"}, "hirshfeld_charges_e": {"Ge46": 0.12, "Ge72": 0.31, "F75": -0.19}, "gap_eV": {"r²SCAN+rVV10": 1.32, "HSE06-D3(BJ)": 1.69}, "dipole_e_Å": -0.32}, {"state": "intermediate 1", "is": "a minimum", "energy_eV": 1.22, "lengths_Å": {"Ge46–F75": 1.87, "Ge72–F75": 2.1, "Ge72–Ge46": 3.45}}, {"state": "the path's end", "is": "no minimum, but the point to which the atoms were dragged", "energy_eV": 1.78, "lengths_Å": {"Ge46–F75": 1.79, "Ge72–F75": 3.22, "Ge72–Ge46": 4.9}}, {"state": "the surface after the step", "is": "a minimum", "lengths_Å": {"Ge46–F75": 1.77}, "bonded_neighbours_Å": {"Ge46": "F75 1.77, Ge40 2.44, Ge39 2.44, Ge37 2.44", "F75": "Ge46 1.77"}, "hirshfeld_charges_e": {"Ge46": 0.17, "F75": -0.26}, "gap_eV": {"r²SCAN+rVV10": 1.48, "HSE06-D3(BJ)": 1.81}, "band_edges_from_the_vacuum_eV": {"r²SCAN+rVV10": {"highest_filled": -4.99, "lowest_empty": -3.51}, "HSE06-D3(BJ)": {"highest_filled": -5.17, "lowest_empty": -3.36}}, "dipole_e_Å": -0.21}, {"state": "the leaving gas", "is": "a molecule of GeHF", "stiff_vibrations_per_cm": [1847], "bonded_neighbours_Å": {"Ge72": "H73 1.61, F74 1.76"}, "hirshfeld_charges_e": {"Ge72": 0.39}, "homo_lumo_gap_eV": {"r²SCAN+rVV10": 2.87, "HSE06-D3(BJ)": 3.67}}]}, "structures": {"about": "Positions in Å of the reacting groups and the atoms that hold them, with the vacuum along +z. The minima and saddles are r²SCAN+rVV10's. The slab is periodic in its plane, so two bonded atoms may be printed a cell apart.", "the path's start": "Ge37 1.98 8.10 14.05; Ge39 4.01 4.59 14.04; Ge40 6.02 8.09 14.07; Ge46 4.00 6.92 14.77; Ge72 4.16 6.86 17.18; H73 3.15 6.28 18.17; F74 5.67 6.03 17.53; F75 4.49 8.48 17.74", "the saddle": "Ge37 1.96 8.10 14.06; Ge39 4.01 4.55 14.09; Ge40 6.00 8.08 14.05; Ge46 3.97 6.90 14.76; Ge72 3.12 6.23 17.26; H73 2.98 6.86 18.69; F74 4.04 4.78 17.69; F75 4.69 7.25 16.68", "the surface after the step": "Ge37 1.98 8.10 14.06; Ge39 4.00 4.59 14.06; Ge40 6.03 8.10 14.05; Ge46 4.00 6.93 14.75; F75 4.01 6.93 16.52"}, "run_times": ["relaxations with the learned potential PET-MAD and D3(BJ) (75 atoms): 61 s on 8 vCPUs (AMD EPYC).", "search for the step's paths with the learned potential PET-MAD and D3(BJ) (75 atoms): 1,074 s on 16 vCPUs (AMD EPYC).", "starts for a second search with the learned potential PET-MAD and D3(BJ) (75 atoms): 140 s on 8 vCPUs (Intel Xeon).", "searches for saddles and their ends with a learned potential, and not DFT (75 atoms): 34 s on one shared H100.", "single points on a second search's paths with the learned potential PET-MAD and D3(BJ) (75 atoms): 42 s on 4 vCPUs (Intel Xeon).", "search for the lowest product with the learned potential PET-MAD and D3(BJ) (75 atoms): 99 s on 16 vCPUs (AMD EPYC).", "first guesses at the step's saddles with the learned potential PET-MAD and D3(BJ) (75 atoms): 172 s on 16 vCPUs (Intel Xeon).", "relaxations with a learned potential, and not DFT (72 atoms): 8 s on one shared H100.", "checks of the proposed structures with the learned potential PET-MAD and D3(BJ) (75 atoms): 20 s on 8 vCPUs (AMD EPYC).", "single points of a molecule or a capped cluster in HSE06-D3(BJ), ωB97M-V, r²SCAN+rVV10, in a triple-zeta basis, in PySCF, 2 runs (17 atoms): 92 to 135 s each on 16 vCPUs (AMD EPYC).", "CCSD(T) of a molecule or a capped cluster in a triple-zeta basis, with MP2 in a quadruple-zeta one, in PySCF, in which at least one calculation stopped for want of memory, 2 runs (17 atoms): 66 to 70 s each on 16 vCPUs (AMD EPYC, Intel Xeon).", "CCSD(T) of a molecule or a capped cluster in a triple-zeta basis, with MP2 in a quadruple-zeta one, in PySCF, 2 runs (17 atoms): 1,715 to 2,380 s each on 32 vCPUs (AMD EPYC, Intel Xeon).", "single points of a molecule or a capped cluster in HSE06-D3(BJ), ωB97M-V, r²SCAN+rVV10, in a triple-zeta basis, in PySCF, 2 runs (3 to 14 atoms): 25 to 151 s each on 8 vCPUs (Intel Xeon).", "CCSD(T) of a molecule or a capped cluster in a triple-zeta basis, with MP2 in a quadruple-zeta one, in PySCF (14 atoms): 337 s on 16 vCPUs (AMD EPYC).", "CCSD(T) of a molecule or a capped cluster in a triple-zeta basis, with MP2 in a quadruple-zeta one, in PySCF (3 atoms): 18 s on 8 vCPUs (Intel Xeon)."]}